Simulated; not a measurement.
{"formula": "CrPdPt2", "space_group": "P4/mmm", "property": "relaxed structure and formation energy", "method": {"name": "r²SCAN", "program": "our DFT code", "known_error": "On magnetic metals in our tests, it missed measured formation enthalpies by 0.08 eV per atom and volumes by 2% on average. Its competing phases and elements may have used any of our builds. Put on one zero, their energies agreed within 0.13 meV per atom in nine of ten, but about one magnetic run in fifty ended in another state."}, "notes": ["A learned potential took the relaxation's first steps, and DFT finished it. No distortion of lower symmetry was looked for, except any that an order of spins or orbitals brings, so the crystal may be unstable against one.", "The values with spin–orbit coupling rest on a further run, with no atom moved and the spins started along c. All the others leave it out. In our tests on six compounds, our DFT code and VASP differed by 0.01 eV per atom on average in the coupling's effect on the formation energy.", "The hull is built from a list of measured and predicted phases of these elements, in the same method. Most of those were relaxed by a learned potential and then loosely by DFT, which in a few left the potential's cell as it was.", "In our tests the cohesive energies of 22 transition metals missed by 0.4 eV per atom on average, and a compound carries its elements' errors in proportion.", "The states at the Fermi level are averaged over about 0.1 eV.", "The formation energy is relative to antiferromagnetic bcc Cr, fcc Pd (ferromagnetic in r²SCAN, unlike the real metal; the moments lower that metal by about 10 meV per Pd atom) and fcc Pt.", "Our list of phases has no other structure of this formula, so none was compared.", "r²SCAN puts the magnetic metals Cr, Fe and Co too low in energy beside many of their compounds, so one that has been made can seem unstable, most of all where that element is among its competing phases. In our tests, the formation energies of CoSb, Co₂P, Zr₂Co, HfCo₂, FeGe, FeSi and Cr₃Si lay about 0.1 to 0.2 eV per atom above measured ones, but those of Pt's alloys with Cr or Fe (CrPt₃, FePt, FePt₃ and Fe₃Pt) lay about as far below.", "r²SCAN can give a metal moments that are too large, or that the real one lacks, and can choose the wrong order."], "structure": {"cell": {"a": 2.742, "c": 7.769}, "sites": [["Cr", "1a", 0, 0, 0], ["Pd", "1b", 0, 0, 0.5], ["Pt", "2h", 0.5, 0.5, 0.2346]], "relaxed_in": "r²SCAN", "before_relaxation": {"source": "a calculated one from the Alexandria database", "space_group": "P4/mmm", "cell": {"a": 2.722, "c": 7.84}, "sites": [["Cr", "1a", 0, 0, 0], ["Pd", "1b", 0, 0, 0.5], ["Pt", "2h", 0.5, 0.5, 0.2288]]}}, "values": {"formation_energy_eV_per_atom": -0.337, "energy_above_hull_meV_per_atom": 0, "cohesive_energy_eV_per_atom": 5.07, "band_gap_eV": 0.0, "states_at_fermi_level_per_eV_per_atom": 0.59, "unenhanced_sommerfeld_coefficient_mJ_per_K2_per_mol_of_atoms": 1.38, "density_g_per_cm3": 15.59, "volume_Å3_per_atom": 14.61, "magnetic_order": "antiferromagnetic", "kind_of_order_is_decided_in_this_method": true, "net_moment_μB_per_formula_unit": 0.0, "formation_energy_with_spin_orbit_eV_per_atom": -0.324, "band_gap_with_spin_orbit_eV": 0.0, "states_at_fermi_level_with_spin_orbit_per_eV_per_atom": 0.63, "dimensions_of_bonding": 3, "is_polar": false, "nearest_neighbours_Å": {"Cr–Pt": 2.66, "Pd–Pd": 2.74}, "neighbours": {"Cr": "8 Pt at 2.66 Å and 4 Cr at 2.74 Å [cuboctahedron]", "Pd": "4 Pd at 2.74 Å and 8 Pt at 2.83 Å [cuboctahedron]", "Pt": "4 Cr at 2.66 Å, 4 Pt at 2.74 Å and 4 Pd at 2.83 Å [cuboctahedron]"}, "shortest_distances_of_other_pairs_Å": {"Cr–Pd": 3.88}, "lowest_mixture_of_other_formulas": [{"formula": "CrPt2", "space_group": "I4/mmm", "share_of_atoms": 0.75, "formation_energy_eV_per_atom": -0.413, "structure_is_from": "our own calculations"}, {"formula": "Pd", "share_of_atoms": 0.25}], "energy_above_that_mixture_meV_per_atom": -27}, "run_times": {"relaxation_and_ground_state": ["The learned potential PET-OMat, first guess at the structure, which DFT may not use (4 atoms): 10 s on 4 vCPUs (AMD EPYC).", "Our DFT code, r²SCAN single point, 15 runs: from 6 s (4 atoms, 144 k-points, spin-polarised) to 40 s (8 atoms, 800 k-points, spin-polarised) on 4 vCPUs, summing to 4.2 min.", "Our DFT code, r²SCAN single point, 3 runs (16 atoms, spin-polarised, light settings): from 16 s (250 k-points) to 42 s (256 k-points) on 16 vCPUs, summing to 80 s.", "Our DFT code, r²SCAN relaxation (4 atoms, 726 k-points, spin-polarised, 6 steps): 18 s on 4 vCPUs (AMD EPYC).", "Our DFT code, r²SCAN relaxation, 3 runs (spin-polarised): from 13 s (8 atoms, 400 k-points, 5 steps) to 41 s (16 atoms, 192 k-points, 5 steps) on 16 vCPUs, summing to 72 s.", "Our DFT code, r²SCAN single point with band energies (8 atoms, 800 k-points, bands at 172 k-points, spin-polarised): 16 s on 16 vCPUs (AMD EPYC).", "Our DFT code, r²SCAN single point with density of states (8 atoms, 243 k-points, 1,944-point k-mesh for the density of states, spin-polarised): 13 s on 16 vCPUs (AMD EPYC).", "Our DFT code, r²SCAN+SOC single point with density of states (8 atoms, 243 k-points, 1,944-point k-mesh for the density of states): 25 s on 16 vCPUs (AMD EPYC).", "Together these used 74 vCPU-minutes."]}}